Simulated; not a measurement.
{"material": "amorphous Hf₇₃Al₁₉Ti₈ oxide", "family": "amorphous high-κ oxides", "design": {"base": "Hf", "second": "Ti", "second_percent": 8, "third": "Al", "third_percent": 19, "fourth": null, "fourth_percent": 0, "nitrogen": 0}, "nominal_atomic_percent": {"Al": 6.54, "Hf": 25.13, "O": 65.58, "Ti": 2.75}, "method": "One cell of this glass, which learned potentials quenched from the melt and DFT then relaxed. One cell's values scatter about the glass's. Springs kept the hot anions from pairing. So fast a quench leaves more disorder than a real glass has, and the composition may really crystallise or unmix. VASP then calculated the cells in r²SCAN+rVV10 at one k-point, without spin. A cell counts as relaxed if no force is over 0.15 eV/Å. A learned potential proposes how the ions follow a strain or a field, and directions in which it slides are pinned. That can leave one cell's modulus a fifth too high. The moduli are Voigt's averages, an upper bound. Neighbours are counted within 1.32 times the cation's usual distance to its three nearest anions, and their means are over the cations. The mean bond length averages each kind of bond's median. The formation energy is from the elements' crystals and molecules, whose runs had their own cutoff and k-meshes, with no correction. The electrons' responses are plain r²SCAN's. The spectrum is of independent electrons on a finer mesh, with the empty bands raised by HSE06's shift. Tauc's line is fitted where α is 30,000 to 200,000 per cm, and no gap is given where it ends well below the cells' lowest transitions. The index is at 633 nm, from ε∞ in a finite field, with that spectrum's dispersion.", "check_against_measurements": {"summary": "Against measurements on dense films and bulk glasses of oxides and oxynitrides, this method's mean error, and its root-mean-square error in a change, were: density 1% low and 5% (45 cases); Young's modulus 18% low and 21% (29 cases); index 1% high and 3% (34 cases); dielectric constant κ 3% low and 37% (76 cases); Tauc gap 13% low and 23% (31 cases, and 1 with no value). Over amorphous materials of all sorts, they were 1% high and 2% for 50 bond lengths, and 1% high and 13% for 53 coordination numbers. No formation energy or thermal conductivity was compared.", "properties": {"density": {"bar": "met", "least_change_taken_as_resolved": "12%"}, "Young's modulus": {"bar": "missed, with an error in a change of 21% (23% among films), against a bar of 11% and 64% for predicting no change", "least_change_taken_as_resolved": "26%"}, "refractive index": {"bar": "missed, with an error in a change of 4.1% among films, against a bar of 3.5% and 19% for predicting no change", "least_change_taken_as_resolved": "7%"}, "dielectric constant κ": {"bar": "missed, with an error in a change of 37% (45% among films), against a bar of 15% and 90% for predicting no change", "least_change_taken_as_resolved": "57%"}, "Tauc gap": {"bar": "missed, with an error in a change of 23%, against a bar of 9% and 39% for predicting no change", "least_change_taken_as_resolved": "26%"}, "mean bond length": {"bar": "missed, with an error in a change of 2.7% among films, against a bar of 2% and 22% for predicting no change", "least_change_taken_as_resolved": "4%"}, "mean coordination number": {"bar": "missed, with an error in a change of 13% (15% among films), against a bar of 10% and 69% for predicting no change", "least_change_taken_as_resolved": "17%"}}}, "atoms_in_the_cell": {"Al": 6, "Hf": 25, "O": 65, "Ti": 3}, "density_g_per_cm3": 8.187, "youngs_modulus_gpa": 133.469, "mean_coordination": 6.0, "mean_bond_length_angstrom": 2.046, "formation_energy_ev_per_atom": -3.598, "static_dielectric_constant": 19.4, "refractive_index": 2.066, "tauc_gap_ev": 4.043, "bulk_modulus_gpa": 118.365, "shear_modulus_gpa": 50.862, "electronic_dielectric_constant": 4.143, "hse06_gap_between_levels_at_gamma_ev": 4.527, "failures": [], "structure_from_the_learned_potential": {"cubic_cell_side_angstrom": 10.567, "positions_angstrom": {"Al": [[0.981, 9.997, 7.001], [0.623, 2.09, 8.497], [4.301, 1.599, 6.547], [7.682, 5.133, 3.065], [9.253, 6.958, 4.253], [10.121, 5.18, 0.405]], "Hf": [[2.723, 10.27, 4.118], [7.89, 1.626, 7.329], [10.069, 1.804, 1.91], [9.455, 5.276, 7.159], [6.065, 4.184, 7.887], [1.639, 7.422, 5.808], [2.506, 3.229, 0.85], [5.601, 6.988, 4.927], [2.204, 10.533, 0.472], [0.447, 7.564, 9.133], [4.159, 6.255, 9.504], [0.588, 4.99, 3.35], [4.054, 5.654, 2.114], [0.278, 8.466, 1.816], [7.265, 3.235, 0.618], [9.408, 0.003, 9.755], [7.829, 6.611, 9.828], [3.673, 4.411, 5.747], [5.179, 0.808, 9.935], [5.454, 3.228, 3.421], [8.291, 9.77, 4.231], [4.276, 9.067, 7.133], [0.881, 2.576, 5.505], [8.115, 8.803, 7.32], [5.32, 8.573, 1.374]], "O": [[2.855, 2.808, 6.814], [0.445, 3.806, 7.301], [6.155, 8.472, 6.292], [0.189, 6.979, 7.165], [5.945, 2.308, 6.999], [6.353, 10.395, 0.782], [6.777, 7.584, 0.572], [4.879, 7.437, 3.029], [8.976, 8.349, 9.584], [5.482, 5.434, 6.379], [4.038, 9.756, 0.107], [3.486, 1.67, 10.525], [2.408, 5.718, 6.617], [1.0, 1.15, 7.008], [9.317, 8.435, 3.089], [9.205, 0.793, 3.445], [6.132, 5.479, 9.444], [1.279, 8.824, 10.437], [6.294, 2.574, 9.525], [2.171, 8.784, 7.597], [6.762, 1.496, 3.961], [7.384, 6.598, 4.1], [4.629, 5.18, 4.092], [3.675, 3.474, 2.463], [9.45, 1.751, 8.558], [1.946, 9.436, 2.353], [8.716, 1.724, 0.378], [6.261, 4.73, 2.025], [0.86, 0.685, 9.617], [4.536, 0.375, 8.074], [4.331, 0.008, 2.776], [1.819, 1.331, 4.308], [3.652, 7.884, 5.472], [2.137, 5.719, 2.35], [10.371, 3.031, 3.744], [0.439, 3.942, 1.31], [8.907, 8.263, 5.53], [9.668, 5.397, 5.218], [0.022, 6.847, 0.661], [2.077, 6.144, 9.177], [7.97, 6.75, 7.742], [4.782, 7.868, 8.581], [0.654, 7.012, 4.079], [1.489, 1.56, 1.595], [4.029, 7.167, 0.692], [7.22, 3.958, 4.396], [6.687, 9.405, 3.153], [1.544, 3.306, 9.48], [3.933, 0.059, 5.708], [4.476, 2.645, 5.017], [10.104, 9.52, 7.888], [9.221, 2.306, 5.847], [8.005, 3.903, 7.616], [9.976, 5.667, 9.209], [1.224, 9.423, 5.316], [9.321, 5.723, 2.738], [8.41, 3.18, 2.352], [3.964, 4.488, 8.218], [5.841, 2.165, 1.634], [1.881, 4.183, 4.703], [8.367, 4.923, 0.313], [7.578, 10.506, 8.616], [7.966, 10.563, 6.098], [3.795, 4.682, 0.278], [10.084, 10.254, 1.148]], "Ti": [[8.417, 2.542, 4.208], [6.023, 0.482, 2.537], [2.077, 4.552, 8.184]]}}, "structure_relaxed_by_dft": {"cubic_cell_side_angstrom": 10.561, "positions_angstrom": {"Al": [[0.984, 9.995, 6.999], [0.617, 2.092, 8.497], [4.296, 1.603, 6.539], [7.656, 5.152, 3.055], [9.234, 6.967, 4.247], [10.134, 5.155, 0.379]], "Hf": [[2.715, 10.27, 4.117], [7.868, 1.625, 7.353], [10.075, 1.768, 1.93], [9.445, 5.275, 7.15], [6.06, 4.194, 7.87], [1.623, 7.419, 5.804], [2.518, 3.195, 0.824], [5.579, 6.989, 4.93], [2.202, 10.511, 0.485], [0.458, 7.556, 9.128], [4.165, 6.259, 9.498], [0.572, 4.997, 3.341], [4.019, 5.674, 2.114], [0.3, 8.412, 1.856], [7.283, 3.213, 0.613], [9.416, 10.549, 9.767], [7.836, 6.59, 9.837], [3.648, 4.398, 5.698], [5.196, 0.789, 9.931], [5.445, 3.226, 3.393], [8.274, 9.761, 4.249], [4.281, 9.068, 7.122], [0.85, 2.579, 5.507], [8.121, 8.793, 7.335], [5.339, 8.568, 1.386]], "O": [[2.857, 2.821, 6.809], [0.445, 3.8, 7.301], [6.149, 8.476, 6.283], [0.176, 6.982, 7.155], [5.929, 2.322, 6.984], [6.371, 10.374, 0.786], [6.804, 7.564, 0.602], [4.868, 7.438, 3.031], [8.959, 8.339, 9.556], [5.454, 5.437, 6.374], [4.047, 9.751, 0.118], [3.488, 1.66, 10.494], [2.4, 5.709, 6.607], [1.003, 1.154, 7.008], [9.292, 8.445, 3.082], [9.204, 0.781, 3.471], [6.131, 5.476, 9.443], [1.268, 8.811, 10.445], [6.322, 2.544, 9.501], [2.168, 8.769, 7.585], [6.763, 1.502, 3.946], [7.373, 6.603, 4.107], [4.63, 5.182, 4.078], [3.663, 3.502, 2.449], [9.446, 1.734, 8.554], [1.959, 9.422, 2.362], [8.73, 1.703, 0.387], [6.262, 4.718, 2.002], [0.866, 0.692, 9.623], [4.537, 0.376, 8.062], [4.327, 0.02, 2.778], [1.809, 1.341, 4.315], [3.64, 7.882, 5.462], [2.109, 5.806, 2.368], [10.352, 3.028, 3.734], [0.461, 3.947, 1.318], [8.902, 8.252, 5.536], [9.69, 5.398, 5.203], [10.545, 6.837, 0.644], [2.084, 6.155, 9.152], [7.96, 6.728, 7.74], [4.794, 7.882, 8.586], [0.635, 7.047, 4.053], [1.505, 1.549, 1.61], [4.056, 7.172, 0.683], [7.205, 3.969, 4.381], [6.669, 9.396, 3.16], [1.533, 3.313, 9.472], [3.932, 0.065, 5.699], [4.472, 2.64, 4.996], [10.111, 9.516, 7.896], [9.21, 2.311, 5.846], [8.006, 3.893, 7.615], [9.976, 5.649, 9.185], [1.217, 9.421, 5.315], [9.298, 5.72, 2.736], [8.401, 3.149, 2.35], [3.972, 4.481, 8.236], [5.829, 2.155, 1.609], [1.858, 4.185, 4.688], [8.382, 4.892, 0.304], [7.566, 10.494, 8.63], [7.978, 10.557, 6.12], [3.749, 4.705, 0.278], [10.114, 10.234, 1.169]], "Ti": [[8.412, 2.564, 4.204], [6.027, 0.481, 2.532], [2.099, 4.549, 8.172]]}}, "run_times": ["melt and quench on the learned potential PET-MAD-S 1.6 (with VASP's single points, to correct its pressure), 6 runs (99 to 101 atoms): 5,629 to 9,289 s each on 4 vCPUs (AMD EPYC).", "r²SCAN+rVV10 relaxation in VASP, 6 runs (99 to 101 atoms): 364 to 1,047 s each on 16 vCPUs (AMD EPYC, Intel Xeon).", "r²SCAN response to a field in VASP, 4 runs (99 to 101 atoms): 681 to 1,608 s each on 16 vCPUs (AMD EPYC, Intel Xeon).", "r²SCAN+rVV10 force constants in VASP, 4 runs (99 to 101 atoms): 651 to 1,127 s each on 16 vCPUs (AMD EPYC, Intel Xeon).", "r²SCAN+rVV10 elastic constants in VASP, 5 runs (99 atoms): 533 to 1,978 s each on 16 vCPUs (AMD EPYC, Intel Xeon).", "HSE06 levels in VASP, 4 runs (99 to 101 atoms): 143 to 334 s each on 16 vCPUs (AMD EPYC, Intel Xeon).", "r²SCAN optical spectrum in VASP, 4 runs (99 to 101 atoms): 470 to 665 s each on 16 vCPUs (AMD EPYC, Intel Xeon).", "r²SCAN+rVV10 elastic constants in VASP, with no result: 1,363 s on 16 vCPUs (Intel Xeon)."]}